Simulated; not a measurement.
{"formula": "InGaTe2", "space_group": "I4/mcm", "property": "Bader charges", "method": {"name": "r²SCAN+rVV10, with Bader's analysis of the density", "program": "our DFT code", "known_error": "In our tests on over 100 crystals, our DFT code's and VASP's mean charges of an element differed by 0.01 e in the median, and by about 0.3 e at most, in perchlorates, where our DFT code's match a calculation with all the electrons."}, "notes": ["A Bader charge is not an oxidation state: in a salt it's usually smaller, and in an alloy it also counts how the atoms share the space.", "Our own script averages the atoms' charges, and gives any maximum of the density on a bond between two like atoms of a non-metal or metalloid to those atoms.", "Electrons between the atoms, as in an electride, count as an atom's unless the density has a maximum there.", "The values leave out spin–orbit coupling."], "caution": "The crystal's structure or ground state is in some doubt; see the notes after the results.", "structure": {"cell": {"a": 8.41, "c": 6.743}, "sites": [["In", "4a", 0, 0, 0.25], ["Ga", "4b", 0, 0.5, 0.25], ["Te", "8h", 0.1717, 0.6717, 0]], "relaxed_in": "r²SCAN+rVV10", "starting_structure": "a calculated one from the Materials Project"}, "values": {"mean_charges_e": {"In": 0.54, "Ga": 0.69, "Te": -0.61}, "mean_basin_volumes_Å3": {"In": 26.9, "Ga": 16.9, "Te": 37.7}}, "ground_state": {"method": "r²SCAN+rVV10", "program": "our DFT code", "energy_above_hull_meV_per_atom": 79, "magnetic_order": "none"}, "notes_on_the_results": {"notes": ["The remaining notes are on the crystal's structure and ground state.", "The ground state's bands, in r²SCAN+rVV10, touch or overlap only slightly, and that functional can close a real gap."]}, "run_times": {"this_property": ["Our DFT code, r²SCAN+rVV10 single point with Bader charges (8 atoms, 360 k-points): 22 s on 4 vCPUs (AMD EPYC)."]}}